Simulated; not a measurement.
{"material": "amorphous Si₃₈Ge₂₈Te₃₄", "family": "selector and phase-change alloys", "design": {"base": "Te", "second": "Ge", "second_percent": 28, "third": "Si", "third_percent": 38, "fourth": null, "fourth_percent": 0}, "nominal_atomic_percent": {"Ge": 28.0, "Si": 38.0, "Te": 34.0}, "method": "One cell of this glass, which learned potentials quenched from the melt and DFT then relaxed. One cell's values scatter about the glass's. The melts were cooled under a load, which was chosen to bring six trial glasses near their measured densities. So fast a quench leaves more disorder than a real glass has, and the composition may really crystallise or unmix. VASP then calculated the cells in r²SCAN+rVV10 at one k-point, without spin. A cell counts as relaxed if no force is over 0.15 eV/Å. A learned potential proposes how the ions follow a strain or a field, and directions in which it slides are pinned. That can leave one cell's modulus a fifth too high. The moduli are Voigt's averages, an upper bound. Neighbours are counted within 0.4 Å of the sum of their covalent radii but not across four-membered rings, and their means are over the atoms. The mean bond length averages each kind of bond's median. The formation energy is from the elements' crystals and molecules, whose runs had their own cutoff and k-meshes, with no correction. The electrons' responses are plain r²SCAN's. The spectrum is of independent electrons on a finer mesh, with the empty bands raised by HSE06's shift. Tauc's line is fitted where α is 100,000 to 400,000 per cm. The index is at 1550 nm, from that spectrum alone. The index leaves out the defects' absorption, below the Tauc gap or under 0.25 eV in r²SCAN. A nearly gapless cell's index can be a fifth from the others'.", "check_against_measurements": {"summary": "Against measurements on chalcogenide films and glasses, this method's mean error, and its root-mean-square error in a change, were: density 3% low and 4% (32 cases, and 1 with no value); Young's modulus 14% low and 20% (32 cases); index 7% high and 11% (18 cases); dielectric constant κ 4% high and 24% (8 cases, and 2 with no value); Tauc gap 22% low and 29% (27 cases). Over amorphous materials of all sorts, they were 1% high and 2% for 50 bond lengths, and 1% high and 13% for 53 coordination numbers. Between like materials the Tauc gap did no better than predicting no change. There were too few cases to judge dielectric constant κ. No formation energy or thermal conductivity was compared.", "properties": {"density": {"bar": "met", "least_change_taken_as_resolved": "10%"}, "Young's modulus": {"bar": "missed, with an error in a change of 20%, against a bar of 13% and 44% for predicting no change", "least_change_taken_as_resolved": "22%"}, "refractive index": {"bar": "missed, with an error in a change of 11%, against a bar of 3.5% and 22% for predicting no change", "least_change_taken_as_resolved": "13%"}, "mean bond length": {"bar": "missed, with an error in a change of 2.7% among films, against a bar of 2% and 22% for predicting no change", "least_change_taken_as_resolved": "4%"}, "mean coordination number": {"bar": "missed, with an error in a change of 13% (15% among films), against a bar of 10% and 69% for predicting no change", "least_change_taken_as_resolved": "17%"}}, "failed": {"Tauc gap, between like materials": "an error in a change of 29%, against a bar of 9% and 24% for predicting no change"}}, "doubts": ["Its gap in r²SCAN is under 0.25 eV on the spectrum's finer mesh, and defect levels often inflate such a cell's ε∞, which here is 14.3."], "atoms_in_the_cell": {"Ge": 28, "Si": 38, "Te": 34}, "density_g_per_cm3": 4.492, "youngs_modulus_gpa": 51.672, "mean_coordination": 3.32, "mean_bond_length_angstrom": 2.5, "formation_energy_ev_per_atom": 0.114, "static_dielectric_constant": 19.345, "refractive_index": 4.183, "tauc_gap_ev": 0.646, "bulk_modulus_gpa": 31.603, "shear_modulus_gpa": 21.048, "electronic_dielectric_constant": 14.334, "hse06_gap_between_levels_at_gamma_ev": 0.557, "failures": [], "structure_from_the_learned_potential": {"cubic_cell_side_angstrom": 14.036, "positions_angstrom": {"Ge": [[13.157, 0.238, 2.308], [11.957, 13.17, 10.987], [11.465, 4.934, 12.962], [7.14, 5.615, 10.26], [8.551, 9.107, 8.638], [8.77, 4.122, 5.97], [7.454, 12.742, 7.431], [4.186, 9.821, 6.389], [3.881, 5.208, 1.521], [4.59, 11.625, 13.895], [6.816, 8.368, 12.688], [9.856, 3.686, 0.43], [8.583, 6.714, 8.631], [8.709, 11.409, 11.116], [5.833, 10.783, 1.889], [7.553, 2.607, 7.524], [6.569, 4.818, 2.283], [4.198, 13.267, 9.943], [2.746, 6.94, 13.962], [6.86, 10.319, 7.191], [8.361, 6.491, 6.217], [8.272, 13.304, 9.673], [8.364, 11.872, 13.419], [1.863, 5.042, 3.074], [0.836, 10.976, 4.898], [0.001, 7.174, 5.744], [3.767, 10.091, 12.108], [4.48, 7.759, 12.383]], "Si": [[12.252, 10.861, 7.298], [11.033, 4.45, 6.968], [6.772, 7.702, 4.945], [10.54, 0.138, 5.615], [12.032, 5.848, 5.369], [11.515, 4.164, 10.625], [11.652, 0.645, 7.596], [7.854, 6.247, 12.491], [0.584, 0.923, 4.097], [7.541, 4.534, 0.088], [8.324, 0.622, 6.274], [1.645, 10.862, 1.714], [5.978, 2.916, 13.293], [1.682, 4.163, 5.35], [13.849, 4.519, 1.903], [10.376, 0.456, 9.59], [11.049, 0.859, 3.377], [8.22, 3.446, 3.715], [7.538, 9.85, 0.431], [1.299, 8.994, 0.202], [6.068, 2.205, 11.033], [13.365, 5.916, 0.039], [13.762, 2.862, 5.199], [9.875, 2.497, 10.605], [12.61, 2.744, 7.32], [10.975, 9.53, 8.78], [5.13, 2.099, 7.447], [7.751, 3.27, 9.85], [13.206, 12.967, 7.856], [7.316, 9.577, 10.648], [6.314, 13.953, 10.929], [10.129, 13.335, 0.022], [12.344, 4.213, 3.695], [10.387, 3.058, 2.788], [6.326, 13.132, 13.131], [10.751, 5.7, 8.968], [0.043, 9.48, 6.602], [6.959, 7.143, 2.704]], "Te": [[1.048, 13.357, 6.138], [4.9, 13.545, 7.316], [12.527, 7.531, 9.05], [2.413, 13.039, 0.581], [1.59, 5.761, 7.265], [1.037, 5.738, 12.276], [4.645, 6.493, 10.087], [9.028, 8.337, 1.8], [9.261, 1.56, 12.961], [10.425, 7.749, 5.152], [1.29, 7.529, 3.509], [10.765, 11.61, 5.377], [12.876, 8.361, 0.472], [1.198, 10.081, 11.951], [2.951, 0.978, 3.2], [3.944, 2.666, 9.628], [12.575, 13.138, 13.59], [11.213, 10.584, 11.106], [13.673, 3.282, 9.611], [4.847, 8.302, 1.952], [9.427, 13.238, 2.373], [2.007, 9.675, 8.141], [10.187, 7.114, 12.322], [13.669, 2.366, 0.648], [7.505, 10.085, 4.708], [6.128, 0.92, 0.817], [13.393, 11.195, 2.791], [5.02, 10.578, 9.82], [3.968, 2.983, 5.276], [3.197, 10.862, 3.849], [4.618, 7.233, 6.08], [3.573, 3.541, 13.543], [0.338, 13.202, 10.039], [6.971, 1.236, 4.239]]}}, "structure_relaxed_by_dft": {"cubic_cell_side_angstrom": 14.01, "positions_angstrom": {"Ge": [[13.21, 0.273, 2.218], [11.935, 13.161, 10.93], [11.426, 4.916, 12.991], [7.138, 5.62, 10.276], [8.565, 9.056, 8.623], [8.858, 4.043, 6.028], [7.482, 12.621, 7.393], [4.252, 9.709, 6.344], [3.925, 5.342, 1.45], [4.564, 11.585, 13.879], [6.693, 8.359, 12.716], [9.812, 3.662, 0.439], [8.627, 6.659, 8.641], [8.657, 11.346, 11.113], [5.762, 10.815, 1.973], [7.591, 2.552, 7.558], [6.544, 4.636, 2.431], [4.147, 13.24, 9.887], [2.648, 6.938, 13.892], [6.867, 10.211, 7.139], [8.327, 6.401, 6.24], [8.232, 13.241, 9.652], [8.317, 11.841, 13.412], [1.922, 5.087, 3.007], [0.825, 10.94, 4.917], [13.995, 7.143, 5.76], [3.692, 10.121, 12.061], [4.366, 7.769, 12.295]], "Si": [[12.202, 10.815, 7.278], [11.099, 4.425, 7.007], [6.798, 7.619, 4.87], [10.548, 0.167, 5.579], [12.009, 5.816, 5.357], [11.519, 4.124, 10.663], [11.644, 0.648, 7.562], [7.767, 6.231, 12.539], [0.603, 0.919, 4.134], [7.481, 4.516, 0.171], [8.325, 0.57, 6.251], [1.604, 10.868, 1.703], [5.889, 2.954, 13.284], [1.701, 4.218, 5.309], [13.861, 4.56, 1.895], [10.336, 0.441, 9.536], [11.098, 0.848, 3.351], [8.331, 3.415, 3.784], [7.45, 9.847, 0.486], [1.267, 9.016, 0.177], [6.058, 2.214, 11.042], [13.311, 5.973, 0.053], [13.778, 2.875, 5.179], [9.871, 2.465, 10.618], [12.666, 2.712, 7.339], [10.969, 9.49, 8.791], [5.169, 2.082, 7.445], [7.752, 3.272, 9.871], [13.161, 12.913, 7.821], [7.262, 9.506, 10.616], [6.267, 13.94, 10.894], [10.097, 13.306, 0.027], [12.349, 4.2, 3.673], [10.42, 3.021, 2.792], [6.277, 13.117, 13.102], [10.802, 5.67, 8.988], [0.004, 9.438, 6.603], [7.023, 7.005, 2.653]], "Te": [[1.085, 13.337, 6.171], [4.923, 13.505, 7.262], [12.55, 7.505, 9.141], [2.4, 13.065, 0.547], [1.638, 5.755, 7.287], [0.919, 5.857, 12.167], [4.702, 6.673, 9.885], [9.038, 8.369, 1.811], [9.167, 1.532, 12.952], [10.396, 7.71, 5.172], [1.196, 7.561, 3.503], [10.731, 11.611, 5.354], [12.794, 8.431, 0.435], [1.096, 10.251, 11.972], [2.99, 1.023, 3.254], [3.962, 2.744, 9.608], [12.543, 13.132, 13.547], [11.186, 10.587, 11.094], [13.685, 3.153, 9.691], [4.899, 8.235, 1.908], [9.421, 13.205, 2.381], [1.996, 9.701, 8.087], [10.106, 7.069, 12.248], [13.651, 2.46, 0.532], [7.601, 9.996, 4.668], [6.106, 0.935, 0.815], [13.336, 11.24, 2.853], [4.965, 10.55, 9.784], [4.024, 3.057, 5.269], [3.181, 10.917, 3.828], [4.534, 7.128, 5.804], [3.463, 3.493, 13.53], [0.361, 13.145, 9.984], [6.969, 1.235, 4.254]]}}, "run_times": ["melt and quench on a learned NEP in LAMMPS, and an anneal on PET-MAD-S 1.6, 6 runs (100 atoms): 1,461 to 2,010 s each on 4 vCPUs (AMD EPYC).", "r²SCAN+rVV10 relaxation in VASP, 6 runs (100 atoms): 330 to 3,017 s each on 16 vCPUs (AMD EPYC, Intel Xeon).", "r²SCAN response to a field in VASP, 4 runs (100 atoms): 2,297 to 3,890 s each on 16 vCPUs (AMD EPYC).", "r²SCAN+rVV10 force constants in VASP, 4 runs (100 atoms): 383 to 742 s each on 16 vCPUs (AMD EPYC, Intel Xeon).", "r²SCAN+rVV10 elastic constants in VASP, 6 runs (100 atoms): 712 to 2,332 s each on 16 vCPUs (AMD EPYC, Intel Xeon).", "HSE06 levels in VASP, 4 runs (100 atoms): 147 to 205 s each on 16 vCPUs (AMD EPYC).", "r²SCAN optical spectrum in VASP, 4 runs (100 atoms): 459 to 632 s each on 16 vCPUs (AMD EPYC)."]}